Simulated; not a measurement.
{"formula": "MgPt6B3", "space_group": "Cm", "property": "electric field gradients and quadrupole couplings", "method": {"name": "r²SCAN", "program": "dft", "known_error": "These runs use's own PAW data, which differ from the ground state's."}, "notes": ["The gradients are for atoms at rest. Vzz is the tensor's principal value of largest size. A coupling is the size of eQVzz/h, for the isotope's tabulated quadrupole moment Q (Stone, IAEA, INDC(NDS)-0833, 2021). A site's number counts its element's sites in the structure's order.", "Spin–orbit coupling is left out, which can move the gradients at and beside Pt. In our tests it moved some heavy elements' by next to nothing, and Bi's in Bi₂Se₃ by over half."], "caution": "Some of these results are doubtful; see the notes after them.", "structure": {"cell": {"a": 5.579, "b": 9.461, "c": 5.433, "beta": 107.45}, "sites": [["Mg", "2a", 0, 0, 0], ["Pt", "2a", 0.4321, 0, 0.8713], ["Pt", "2a", 0.4964, 0, 0.3987], ["Pt", "4b", 0.224, 0.2632, 0.883], ["Pt", "4b", 0.4351, 0.3172, 0.4169], ["B", "2a", 0.156, 0, 0.4951], ["B", "4b", 0.0456, 0.3277, 0.1654]], "relaxed_in": "r²SCAN", "starting_structure": "a calculated one from the Alexandria database"}, "values": {"sites": {"Mg": {"Vzz_1e21_V_per_m2": 1.17, "asymmetry": 0.27, "isotope": "25Mg", "quadrupole_coupling_size_MHz": 5.63, "highest_NQR_line_MHz": 1.67}, "Pt1": {"Vzz_1e21_V_per_m2": 17.7, "asymmetry": 0.23, "Vzz_axis": "at 41° to its shortest bond (to B)"}, "Pt2": {"Vzz_1e21_V_per_m2": -19.9, "asymmetry": 0.21, "Vzz_axis": "at 51° to its shortest bond (to B)"}, "Pt3": {"Vzz_1e21_V_per_m2": 11.6, "asymmetry": 0.71, "Vzz_axis": "at 64° to its shortest bond (to B)"}, "Pt4": {"Vzz_1e21_V_per_m2": -16.7, "asymmetry": 0.74, "Vzz_axis": "at 72° to its shortest bond (to B)"}, "B1": {"Vzz_1e21_V_per_m2": 0.79, "asymmetry": 0.51, "isotope": "11B", "quadrupole_coupling_size_MHz": 0.78, "highest_NQR_line_MHz": 0.407}, "B2": {"Vzz_1e21_V_per_m2": -0.21, "asymmetry": 0.96, "isotope": "11B", "quadrupole_coupling_size_MHz": 0.205, "highest_NQR_line_MHz": 0.117}}}, "ground_state": {"method": "r²SCAN", "program": "dft", "energy_above_hull_meV_per_atom": 32, "magnetic_order": "none"}, "notes_on_the_results": {"notes": ["By Löwdin's projections in the DFT code, Pt1's d orbitals hold 8.90 electrons, and dxy + dx²−y² − (dxz + dyz)/2 − dz² is −0.12, with z along the axis of Vzz; Pt2's d orbitals hold 8.84 electrons, and dxy + dx²−y² − (dxz + dyz)/2 − dz² is +0.13, with z along the axis of Vzz; Pt4's d orbitals hold 8.85 electrons, and dxy + dx²−y² − (dxz + dyz)/2 − dz² is +0.01, with z along the axis of Vzz. These counts move charge from anions to cations, so they compare only between sites with like neighbours, and to about 0.03 electron. A positive imbalance makes Vzz more positive, but uneven p orbitals, which aren't counted, often outweigh it.", "The gradient at Pt1, Pt2, Pt3 and Pt4 is what is left of large parts that cancel.", "At Mg, B1 and B2, a coarser mesh of k-points may change the gradient by up to a quarter, or by 0.04 × 10²¹ V/m² where it is small.", "We haven't compared a gradient at Pt1, Pt2, Pt3 and Pt4 with measurement, so the known error doesn't cover it.", "Where the asymmetry is near 1, Vzz's sign and axis say little."]}, "run_times": {"this_property": ["r²SCAN single point with electric field gradients (10 atoms, 3,000 k-points): 1.7 min on 16 vCPUs (Intel Xeon).", "r²SCAN single point with electric field gradients on a coarser k-mesh as a check (10 atoms, 1,536 k-points): 3.3 min on 4 vCPUs (Intel Xeon).", "r²SCAN single point (10 atoms, 648 k-points): 16 s on 16 vCPUs (AMD EPYC).", "Together these used 45 vCPU-minutes."]}}